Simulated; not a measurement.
{"defect": "a dangling bond on Si, backed by two N and one O", "passivant": "O", "place": "4.1 Å into the amorphous Si₄O₅N₂ from interface 1, Si(001) under Si₄O₅N₂", "stack": "Si₄O₅N₂ on Si(001)", "series": ["one dangling bond's passivants (at H148, a dangling bond on Si, backed by two N and one O) in a stack of Si₄O₅N₂ on Si(001), by the passivant", "O on the dangling bonds in a stack of Si₄O₅N₂ on Si(001)"], "model": "The clean cell has 236 atoms and is 11.5 × 11.5 Å in the plane. It repeats 18 Å of Si and 11 Å of amorphous Si₄O₅N₂, with no vacuum. In the plane the Si has r²SCAN's lattice constant (a = 5.444 Å). The film is one small, fully bonded network of about 2.4 g/cm³, which stands in for the glass. The channel's atoms with one, two and three bonds to O or N number 4, 4 and 1 at interface 1, and 4, 5 and 3 at interface 2. The cell is one of 48 networks that were annealed by switching bonds under a model of springs, with six H atoms on chosen sorts of site. The learned potential PET-MAD relaxed the lowest, and r²SCAN chose among eight for a low energy, a clean gap, a small field in the channel and a usual density. The cell was aged until 47 anneals and pushes with PET-MAD proposed nothing that r²SCAN put 0.01 eV lower. r²SCAN then relaxed its atoms and its period. A real interface has many local structures, and this is only one.", "method": "Plane-wave PAW DFT in our DFT code, with waves that fade out about a cutoff of 510 eV and end at 561, the one k-point (¼, ¼, ¼) and 0.01 eV of Gaussian smearing. The meta-GGA r²SCAN and the screened hybrid HSE06 each relaxed all the atoms, at a fixed lattice. The learned potential PET-MAD, which knows no charge, relaxed 10 starts of the bare defect and 44 with the passivant, and proposed their forms. Rough neutral single points, and then the relaxed states' orbitals, suggested which charges could be stable with the Fermi level between about -1.6 and 2.7 eV on HSE06's scale below. No charge past ±4 was tried, nor past ±2 in a cell that differs from the clean one only by an O atom or an added H. r²SCAN relaxed the likeliest forms, and any that were built by rule, with the charge +1, 0 or −1 when bare and +1, 0 or −1 with the passivant. In each charge that the passivated one held, it also relaxed any new form among the lowest two that another learned potential found from those forms and 32 or more distortions. For the passivated defect that search had two rounds, whose starts and forms are counted together, repeats included. The second had more and other distortions, and handed up to twice as many forms to r²SCAN. HSE06 relaxed the lowest of them, and further starts. Each charge's lowest state was then solved again with a free spin and a search for lower electronic states. A charge counts only if it stays at the defect, and its periodic images are removed by this study's own solution of Komsa and Pasquarello's model for layered dielectrics. The single points are only of the charges that HSE06 holds. So small a cell can't show a shallow level. A layer's band edges are calculated apart, in the same functional on a k-mesh, and lined up by the potential at its inner atoms. They are the bulk material's, and lack a thin layer's confinement, though a monolayer's are those of the lone sheet. A crystal's have r²SCAN's shift from spin–orbit coupling, which nothing else has, and a glass's lie in the tails of its bands. No energy has vibrations or temperature.", "known_errors": "Against 10 measured activation energies of H₂'s reaction with dangling bonds and of the H's loss, with zero-point terms, HSE06 was 0.35 eV off on average (16% of their size). That missed our marks, but beat predicting no change between like cases. The others' mean misses were: HISS 0.36 eV (17%), r²SCAN 0.39 eV (18%). At the Si and Ge of a channel, its barriers counted from H₂ in the gas were on average 0.33 eV too low (21%), and its energies to free an H atom 0.48 eV too high (18%). Some of the measured barriers count from H₂ dissolved in the oxide, which could move that first error by 0.1 eV (6%) either way. Those are all in Si, SiGe, SiC or SiO₂, and no other material's, passivant's or step's energy was checked. r²SCAN's anharmonic X–H stretches were on average 2.6% from 12 measured ones, some of them on free surfaces. That failed our check, as it did no better between like cases than predicting no change. Against 10 measured levels of dangling bonds at Si and SiC under SiO₂, HSE06 was 0.58 eV off on average (28% of the gap). That failed our check, as it did no better between like cases than predicting no change. On Si its +1/0 levels were on average 0.31 eV too low (28%), and its 0/−1 levels 0.13 eV too high (12%). On SiC those of a C adatom over a second-layer C, which may not be the measured centre, were 2.01 eV too high (62%). Against 46 measured levels of main-group defects in bulk crystals, placed in the middle of such stacks' channels, HSE06 gave a value for 43, and was 0.13 eV off on average (7% of the gap). That missed our marks, but beat predicting no change between like cases. Against 24 measured levels of transition metals placed likewise, HSE06 was 0.18 eV off on average (13% of the gap). That passed our check. Against 9 measured levels in insulators, which are less surely assigned, HSE06 gave a value for 7, and was 0.54 eV off on average (8% of the insulator's calculated gap), mostly too low. That missed our marks, but beat predicting no change between like cases. Against 36 measured valence offsets at insulators, HSE06 was 0.73 eV off on average (36% of their size), mostly too low. That missed our marks, but beat predicting no change between like cases. HSE06's isotropic hyperfine couplings were a median of 22% from 9 measured ones. That missed our marks, but beat predicting no change between like cases. A 4×4 k-mesh moved r²SCAN's formation energies of seven defects by up to 0.03 eV (about 1%) in a stack on Si that is 12 Å wide, and a Si vacancy's by 0.18 eV (about 5%) in one of 11 Å. The search for forms had one round unless the method says two, and it can miss a lower one, above all in a glass. After one round, a harder search put some charge over 0.1 eV lower in r²SCAN in 18 of 70 random defects, by 0.55 eV on average (19% of those formation energies) and up to 1.3. After two, a third round did so in 8 of 50 others, by 0.47 eV on average (23% of those formation energies) and up to 1.0. A state with fewer than two unpaired electrons had our DFT code's light search for lower electronic states, and its standard one lowered none of 180 such states. In 139 defects, VASP's r²SCAN levels on the same structures differed by 0.02 eV on average (0.8% of the first layer's HSE06 gap). In 73 cases drawn at random, a wider search from another seed found a passivated form over 0.1 eV lower in r²SCAN for 21, by up to 3.44 eV (74% of its binding energy). In 69 cases, VASP's r²SCAN binding energy on the same structures differed by 0.03 eV on average (0.5%).", "notes": ["The stack was built round an H atom at this site, so a larger passivant may have less room than one that was there as the insulator grew.", "In each charge the search preferred forms in which the passivant stays as a cap on that atom. One with other bonds can be lower.", "In HSE06 the passivant isn't only a cap, as it also bonds to other atoms: in charge +1, 0 and −1, Si118. Such a charge's energies aren't those of one bond.", "Bare: The defect may have further levels in its own layer's wider gap, since a charge whose orbital lies in the bands of Si can't be kept on it here.", "Bare: At a level outside the gap of Si, one of the two charges would in time give its carrier to those bands. It stays at the defect here, since this thin cell's gap is wider or its own atoms hold it.", "With the passivant: In HSE06's charge +1, 0 and −1 the defect's rebonding has left Si112 short of a bond, about 5 Å away and 1.0 Å into the Si from interface 1, Si(001) under Si₄O₅N₂. In charge 0 an unpaired electron is centred there. A carrier on such an atom counts as staying at the defect, but the place given and the model of the images don't follow it there. ", "With the passivant: The defect may have further levels in its own layer's wider gap, since a charge whose orbital lies in the bands of Si can't be kept on it here."], "conventions": "Edges, levels and orbitals count from each functional's own valence edge of Si, where that layer comes nearest to the bare defect. A built-in field makes that edge vary with depth, which moves any energy that changes the charge. A binding energy is what it takes to remove the passivant, and a reaction energy is negative where passivation gives energy off. An energy at an edge or at mid-gap has the Fermi level there in Si, and each defect in its lowest held charge. Atoms keep their numbers in the clean stack, added ones follow those, and z runs across the layers. Each near atom is at its periodic image nearest the defect, so a bond may cross the cell's edge. An IAO charge is an atom's charge in our DFT code's intrinsic atomic orbitals.", "band_edges_eV": {"HSE06": {"Si": {"valence": 0.0, "conduction": 1.13}, "amorphous Si₄O₅N₂": {"valence": -2.36, "conduction": 3.64}}, "HISS": {"Si": {"valence": 0.0, "conduction": 1.41}, "amorphous Si₄O₅N₂": {"valence": -2.69, "conduction": 4.17}}, "TASK": {"Si": {"valence": 0.0, "conduction": 1.0}, "amorphous Si₄O₅N₂": {"valence": -2.26, "conduction": 4.36}}, "r²SCAN": {"Si": {"valence": 0.0, "conduction": 0.76}, "amorphous Si₄O₅N₂": {"valence": -1.97, "conduction": 3.07}}, "G₀W₀ from HSE06, in the bulk crystal, on HSE06's scale, with no like correction to the defect's levels": {"known_error": "G₀W₀'s edges aren't shown to be better than the hybrids'. It has no vertex terms or vibrations, its gap of Si is 1.41 eV, or 26% over the 1.12 measured at room temperature, and a start from r²SCAN made seven crystals' gaps 6 to 15% narrower.", "Si": {"valence": -0.55, "conduction": 0.86}}}, "binding_energy_eV": {"against a free O atom": {"with both in charge +1": {"HSE06": 6.71, "HISS": 6.81, "r²SCAN": 7.03}, "with both in charge 0": {"HSE06": 6.38, "HISS": 6.53, "r²SCAN": 6.63}, "with both in charge −1": {"HSE06": 6.7, "HISS": 6.91, "r²SCAN": 6.96}, "at the valence edge": {"HSE06": 6.6, "HISS": 6.81, "r²SCAN": 6.63}, "at mid-gap": {"HSE06": 6.38, "HISS": 6.53, "r²SCAN": 6.63}, "at the conduction edge": {"HSE06": 6.52, "HISS": 6.64, "r²SCAN": 6.65}}}, "reaction_energy_at_mid-gap_eV": {"exchanging atoms with O₂ molecules": {"HSE06": -3.66, "HISS": -4.0, "r²SCAN": -3.81}, "from H₂O, giving off H₂": {"HSE06": -1.05, "HISS": -1.24, "r²SCAN": -1.32}}, "effect on the gap of Si": {"bare, it is neutral across the gap; with the passivant, it has a deep level in the gap": ["HSE06", "TASK", "r²SCAN"], "bare, it has a deep level in the gap; with the passivant, it has a deep level in the gap": ["HISS"]}, "lowest_held_charges_as_the_Fermi_level_rises_through_that_gap": {"bare": {"HSE06": ["0"], "HISS": ["+1", "0"], "TASK": ["0"], "r²SCAN": ["0"]}, "passivated": {"HSE06": ["+1", "0", "−1"], "HISS": ["+1", "0", "−1"], "TASK": ["0", "−1"], "r²SCAN": ["0", "−1"]}}, "charge_transition_levels_eV": {"bare": {"+1/0": {"HSE06": -0.12, "HISS": 0.05, "TASK": -0.55, "r²SCAN": -0.46}, "0/−1": {"HSE06": 1.31, "HISS": 1.68, "TASK": 1.19, "r²SCAN": 1.07}}, "passivated": {"+1/0": {"HSE06": 0.22, "HISS": 0.33, "TASK": -0.09, "r²SCAN": -0.07}, "0/−1": {"HSE06": 0.98, "HISS": 1.3, "TASK": 0.84, "r²SCAN": 0.74}}}, "agreement_of_the_functionals": {"spread_of_the_binding_energy_at_mid-gap": "0.25 eV, or 4% of HSE06's binding energy", "all_give_the_reaction_with_the_elements_one_sign": true}, "bare_at_mid-gap_in_HSE06": [{"charge": "0", "net_spin_moment_mu_B": 1, "atoms": [{"atom": "Si147", "bonds_angstrom": {"O186": 1.632, "N140": 1.735, "N132": 1.782}, "bond_angles_degrees": [88.8, 110.2, 124.1], "iao_charge": 1.22, "iao_charge_in_the_clean_stack": 1.41}], "largest_move_of_a_host_atom_angstrom": {"within 5 Å": 1.08, "beyond": 0.09}, "hirshfeld_spins": {"Si147": 0.67}, "hyperfine_couplings_MHz": [{"atom": "Si147", "isotope": "Si-29", "isotropic": -1045.5, "principal_values": [-1158.6, -990.1, -987.8]}, {"atom": "O186", "isotope": "O-17", "isotropic": -111.1, "principal_values": [-132.0, -101.5, -99.6]}, {"atom": "N132", "isotope": "N-14", "isotropic": 31.8, "principal_values": [27.7, 28.0, 39.7]}, {"atom": "Si183", "isotope": "Si-29", "isotropic": -28.6, "principal_values": [-32.6, -26.6, -26.6]}], "localised_orbitals": [{"eV": -0.97, "spin": "up", "filling": 1.0, "share_on_the_near_atoms": 0.84, "largest_shares": {"Si147": 0.5, "N132": 0.1, "N140": 0.08, "O186": 0.08}}, {"eV": 2.08, "spin": "down", "filling": 0.0, "share_on_the_near_atoms": 0.43, "largest_shares": {"Si147": 0.26}}], "included_correction_for_periodic_images_eV": 0.0}], "passivated_in_HSE06": [{"charge": "+1", "net_spin_moment_mu_B": 0, "atoms": [{"atom": "O237", "bonds_angstrom": {"Si118": 1.642, "Si147": 1.647}, "bond_angles_degrees": [117.8], "iao_charge": -0.92}, {"atom": "Si147", "bonds_angstrom": {"O186": 1.61, "O237": 1.647, "N140": 1.714, "N132": 1.809}, "bond_angles_degrees": [87.6, 100.2, 105.4, 113.0, 116.6, 132.7], "iao_charge": 1.68, "iao_charge_in_the_clean_stack": 1.41}, {"atom": "Si112", "bonds_angstrom": {"H119": 1.479, "Si104": 2.259, "Si103": 2.288}, "bond_angles_degrees": [111.9, 115.6, 127.6], "iao_charge": 0.38, "iao_charge_in_the_clean_stack": -0.01}, {"atom": "Si118", "bonds_angstrom": {"O237": 1.642, "N139": 1.74, "N129": 1.77, "N134": 1.808}, "bond_angles_degrees": [102.4, 103.0, 106.6, 112.3, 115.8, 116.0], "iao_charge": 1.54, "iao_charge_in_the_clean_stack": 1.19}], "new_bonds_angstrom": {"Si118–O237": 1.64, "Si147–O237": 1.65}, "broken_bonds_angstrom": {"Si112–Si118": 3.8}, "largest_move_of_a_host_atom_angstrom": {"within 5 Å": 1.06, "beyond": 0.48}, "included_correction_for_periodic_images_eV": -0.05}, {"charge": "0", "net_spin_moment_mu_B": 1, "atoms": [{"atom": "O237", "bonds_angstrom": {"Si147": 1.646, "Si118": 1.649}, "bond_angles_degrees": [117.2], "iao_charge": -0.92}, {"atom": "Si147", "bonds_angstrom": {"O186": 1.615, "O237": 1.646, "N140": 1.712, "N132": 1.803}, "bond_angles_degrees": [87.8, 100.7, 104.9, 114.0, 115.9, 132.6], "iao_charge": 1.68, "iao_charge_in_the_clean_stack": 1.41}, {"atom": "Si112", "bonds_angstrom": {"H119": 1.487, "Si104": 2.297, "Si103": 2.308}, "bond_angles_degrees": [105.0, 105.8, 118.0], "iao_charge": 0.07, "iao_charge_in_the_clean_stack": -0.01}, {"atom": "Si118", "bonds_angstrom": {"O237": 1.649, "N139": 1.735, "N129": 1.773, "N134": 1.81}, "bond_angles_degrees": [101.5, 101.9, 107.1, 111.5, 116.5, 117.2], "iao_charge": 1.54, "iao_charge_in_the_clean_stack": 1.19}], "new_bonds_angstrom": {"Si118–O237": 1.65, "Si147–O237": 1.65}, "broken_bonds_angstrom": {"Si112–Si118": 3.46}, "largest_move_of_a_host_atom_angstrom": {"within 5 Å": 1.05, "beyond": 0.2}, "hirshfeld_spins": {"Si112": 0.55}, "hyperfine_couplings_MHz": [{"atom": "Si112", "isotope": "Si-29", "isotropic": -364.5, "principal_values": [-504.3, -295.6, -293.6]}, {"atom": "Si93", "isotope": "Si-29", "isotropic": -43.1, "principal_values": [-51.9, -39.7, -37.8]}, {"atom": "Si97", "isotope": "Si-29", "isotropic": -30.4, "principal_values": [-37.7, -27.5, -26.1]}, {"atom": "Si103", "isotope": "Si-29", "isotropic": -20.3, "principal_values": [-30.5, -16.5, -14.1]}], "included_correction_for_periodic_images_eV": 0.0, "near_atoms_angstrom": {"Si147": [0.58, 0.58, 0.06], "O237": [-0.58, -0.58, -0.06], "O186": [0.62, 0.96, 1.63], "N132": [0.22, 1.56, -1.42], "Si118": [-1.17, -0.9, -1.57], "N140": [2.07, 0.16, -0.65], "Si163": [1.29, 0.38, -2.23], "N139": [0.29, -1.04, -2.49], "O209": [-0.78, -1.08, 2.52], "N134": [-2.21, 0.55, -1.87], "Si183": [0.3, 0.04, 2.97], "Si180": [-1.35, 2.1, -1.9], "N129": [-1.98, -2.48, -1.63], "Si155": [-2.3, -1.63, 2.29], "O215": [2.15, -2.77, -1.21], "O212": [-2.9, -2.17, 0.86], "Si160": [1.18, -2.54, -2.48], "Si167": [3.76, 0.23, -0.72], "Si171": [-3.41, -2.36, -0.67], "H119": [-1.45, 0.49, -4.48], "Si112": [-1.39, -0.9, -5.01], "Si104": [0.56, -1.03, -6.22], "Si103": [-3.39, -1.18, -6.15]}}, {"charge": "−1", "net_spin_moment_mu_B": 0, "atoms": [{"atom": "O237", "bonds_angstrom": {"Si147": 1.642, "Si118": 1.669}, "bond_angles_degrees": [117.0], "iao_charge": -0.93}, {"atom": "Si147", "bonds_angstrom": {"O186": 1.623, "O237": 1.642, "N140": 1.714, "N132": 1.799}, "bond_angles_degrees": [88.0, 101.1, 104.8, 114.7, 115.6, 132.3], "iao_charge": 1.67, "iao_charge_in_the_clean_stack": 1.41}, {"atom": "Si112", "bonds_angstrom": {"H119": 1.516, "Si103": 2.321, "Si104": 2.332}, "bond_angles_degrees": [92.1, 93.9, 106.5], "iao_charge": -0.27, "iao_charge_in_the_clean_stack": -0.01}, {"atom": "Si118", "bonds_angstrom": {"O237": 1.669, "N139": 1.73, "N129": 1.778, "N134": 1.818}, "bond_angles_degrees": [99.5, 99.6, 108.6, 109.0, 118.3, 119.0], "iao_charge": 1.53, "iao_charge_in_the_clean_stack": 1.19}], "new_bonds_angstrom": {"Si118–O237": 1.67, "Si147–O237": 1.64}, "broken_bonds_angstrom": {"Si112–Si118": 3.17}, "largest_move_of_a_host_atom_angstrom": {"within 5 Å": 1.02, "beyond": 0.14}, "included_correction_for_periodic_images_eV": 0.0}], "higher_forms_with_the_passivant": {"charge +1": {"r²SCAN": [{"eV_higher": 0.67, "net_spin_moment_mu_B": 0, "new_bonds_angstrom": {"Si112–N139": 1.8, "Si118–O237": 1.64, "Si147–O237": 1.64, "Si163–O205": 1.67}, "broken_bonds_angstrom": {"Si112–Si118": 2.95, "Si114–O205": 3.39, "N139–Si163": 3.43}}]}}, "run_times": ["r²SCAN relaxation in our DFT code, 8 runs (235 to 236 atoms): 60 to 185 s each on 16 vCPUs (AMD EPYC).", "search of the defect's forms with the learned potential PET-MAD, 3 runs (235 to 236 atoms): 269 to 475 s each on 16 vCPUs (AMD EPYC).", "r²SCAN single point with a search for lower states in our DFT code, 4 runs (235 to 236 atoms): 84 to 131 s each on 16 vCPUs (AMD EPYC).", "r²SCAN rough single points on the proposed forms in our DFT code, 2 runs (235 to 236 atoms): 69 s each on 16 vCPUs (AMD EPYC, Intel Xeon).", "HSE06 relaxation in our DFT code (236 atoms): 245 s on 16 vCPUs (AMD EPYC).", "HSE06 single point with a search for lower states in our DFT code, 4 runs (235 to 236 atoms): 29 to 38 s each on one H200.", "HSE06 relaxation in our DFT code, 3 runs (235 atoms): 14 to 23 s each on one H200.", "HISS single point with a search for lower states in our DFT code, 4 runs (235 to 236 atoms): 46 to 55 s each on one H200.", "TASK single point with a search for lower states in our DFT code, 4 runs (235 to 236 atoms): 90 to 179 s each on 16 vCPUs (AMD EPYC).", "r²SCAN relaxation in our DFT code, 6 runs (236 atoms): 11 to 18 s each on one H100.", "relaxations with a learned potential, and not DFT, 4 runs (236 atoms): 3 to 10 s each on one shared H100.", "r²SCAN single point with a search for lower states in our DFT code, 3 runs (236 atoms): 11 to 14 s each on one H100.", "HSE06 relaxation in our DFT code, 3 runs (236 atoms): 19 to 25 s each on one H100.", "HSE06 single point with a search for lower states in our DFT code, 3 runs (236 atoms): 31 to 38 s each on one H100.", "HISS single point with a search for lower states in our DFT code, 3 runs (236 atoms): 44 to 54 s each on one H100.", "TASK single point with a search for lower states in our DFT code, 3 runs (236 atoms): 11 to 14 s each on one H100."]}